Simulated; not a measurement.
{"formula": "TaVC2", "space_group": "R-3m", "property": "phonon spectrum", "method": {"name": "harmonic phonons by finite displacements in r²SCAN", "program": "The DFT code for the forces and phonopy 4.13 for the interpolation, with our own scripts for the force constants and sums", "known_error": "In our tests on crystals that r²SCAN makes magnetic metals, the highest optical frequency at Γ, without any longitudinal shift, was typically 4% from the measured one and at worst 19% (12 crystals), but it gave a stable ferromagnet (hcp Co) a large imaginary mode in two programs."}, "notes": ["The force constants are from frozen waves at 14 distinct wavevectors, on a superlattice that is at least 12 Å across.", "Its magnetic state has less symmetry than its space group, as has any distortion that comes with it, which can split modes, and where it makes two kinds of one named point, the softer is listed.", "The electrons are smeared by 0.15 eV, which weakens any anomaly that comes from the Fermi surface.", "The sums over the modes are given whether or not the crystal survives to each temperature, and leave out anharmonicity, thermal expansion, the electrons' part and the spins' part.", "The k-points can move a metal's low modes far: in our tests a denser mesh raised one by half in one metal, and made a large imaginary one real in another.", "The spectrum is that of this magnetic state, and weak moments that the real metal lacks could hide an instability.", "An instability that the Fermi surface causes between the calculated wavevectors could be missed, as could a weak one to a uniform strain.", "The Debye temperature is that of a Debye spectrum with the same mean frequency, and can lie far from the usual one, which rests on the sound waves.", "The dispersion's lines are in the reciprocal axes of the conventional cell, and run from Γ up to the wave that doubles the primitive cell. A point with * is interpolated, which is least sure for the lowest branches, and can make a real mode imaginary. The moments make some equivalent directions unlike. Each line is only one of those, and its indices don't say which.", "Wavevectors q are in the reciprocal axes of the conventional cell.", "The values leave out spin–orbit coupling.", "The remaining notes are on the crystal's structure and ground state.", "r²SCAN can give a metal moments that are too large, or that the real one lacks, and can choose the wrong order."], "caution": "The crystal's structure or ground state is in some doubt; see the notes after the results.", "structure": {"cell": {"a": 3.074, "c": 14.85}, "sites": [["Ta", "3a", 0, 0, 0], ["V", "3b", 0, 0, 0.5], ["C", "6c", 0, 0, 0.2466]], "relaxed_in": "r²SCAN", "starting_structure": "a calculated one from the Alexandria database"}, "values": {"has_imaginary_modes": false, "highest_frequency_cm-1": 715, "optical_frequencies_at_gamma_cm-1": [119, 127, 223, 527, 542, 543, 616, 619, 709], "frequencies_at_zone_boundary_cm-1": {"q = (0, 1/2, 1)": [71, 103, 173, 205, 215, 256, 574, 586, 607, 612, 636, 696], "q = (0, 0, 3/2)": [90, 91, 151, 185, 186, 304, 562, 564, 599, 600, 617, 635], "q = (1/2, 0, 1/2)": [128, 146, 204, 211, 211, 279, 573, 604, 618, 629, 642, 666]}, "dispersion_cm-1": {"(ζ, 0, 0)": {"ζ = 0": [0, 0, 0, 119, 127, 223, 527, 542, 543, 616, 619, 709], "ζ = 3/8*": [115, 134, 194, 211, 219, 279, 569, 588, 615, 627, 631, 669], "ζ = 3/4": [108, 122, 153, 186, 219, 256, 545, 556, 568, 619, 651, 674], "ζ = 9/8*": [89, 102, 126, 185, 192, 275, 550, 561, 589, 601, 611, 671], "ζ = 3/2": [71, 103, 173, 205, 215, 256, 574, 586, 607, 612, 636, 696]}, "(ζ, ζ, 0)": {"ζ = 0": [0, 0, 0, 119, 127, 223, 527, 542, 543, 616, 619, 709], "ζ = 1/6*": [102, 125, 173, 204, 220, 266, 551, 586, 600, 611, 647, 661], "ζ = 1/4": [106, 157, 185, 209, 222, 268, 561, 596, 600, 618, 651, 678], "ζ = 1/3*": [114, 178, 184, 211, 218, 264, 588, 596, 604, 622, 653, 670], "ζ = 1/2": [71, 103, 173, 205, 215, 256, 574, 586, 607, 612, 636, 696]}, "(0, 0, ζ)": {"ζ = 0": [0, 0, 0, 119, 127, 223, 527, 542, 543, 616, 619, 709], "ζ = 3/8*": [38, 38, 63, 129, 135, 234, 535, 544, 546, 615, 617, 704], "ζ = 3/4*": [67, 68, 113, 152, 156, 261, 551, 551, 560, 610, 611, 687], "ζ = 9/8*": [84, 85, 142, 176, 177, 291, 559, 560, 588, 604, 605, 660], "ζ = 3/2": [90, 91, 151, 185, 186, 304, 562, 564, 599, 600, 617, 635]}}, "density_of_states": {"bin_width_cm-1": 40, "percent_of_modes": [0, 1, 9, 9, 9, 14, 8, 0, 0, 0, 0, 0, 0, 4, 16, 17, 11, 2]}, "mean_frequency_cm-1": 398, "mean_frequency_by_element_cm-1": {"Ta": 152, "V": 226, "C": 607}, "debye_temperature_of_the_mean_frequency_K": 763, "widest_gap_cm-1": 223, "branch_groups": [{"branches": 6, "range_cm-1": [0, 304], "kinetic_energy_percent": {"Ta": 49, "V": 49}}, {"branches": 6, "range_cm-1": [527, 715], "kinetic_energy_percent": {"C": 98}}], "zero_point_energy_meV_per_atom": 74.0, "vibrational_free_energy_meV_per_atom": {"50 K": 74, "100 K": 73, "200 K": 64, "298 K": 49, "600 K": -31, "1000 K": -192}, "vibrational_entropy_J_per_K_mol_atoms": {"50 K": 0.9, "100 K": 4.3, "200 K": 11.5, "298 K": 17.9, "600 K": 32.3, "1000 K": 44.3}, "isochoric_heat_capacity_J_per_K_mol_atoms": {"50 K": 2.6, "100 K": 7.4, "200 K": 13.8, "298 K": 18.0, "600 K": 22.7, "1000 K": 24.1}, "isochoric_specific_heat_at_298_K_J_per_g_K": 0.281, "mean_on_site_force_constant_N_per_m": {"Ta": 290, "V": 165, "C": 264}, "rms_displacement_along_one_axis_at_298_K_Å": {"Ta": 0.05, "V": 0.061, "C": 0.056}, "rms_displacement_along_one_axis_at_0_K_Å": {"Ta": 0.026, "V": 0.04, "C": 0.049}, "rms_displacement_by_axis_at_298_K_Å": {"Ta": {"c": 0.055, "perpendicular to c": 0.047}, "V": {"c": 0.054, "perpendicular to c": 0.064}, "C": {"c": 0.056, "perpendicular to c": 0.056}}}, "ground_state": {"method": "r²SCAN", "program": "dft", "energy_above_hull_meV_per_atom": 62, "magnetic_order": "antiferromagnetic"}, "notes_on_the_results": {"notes": ["The zone's boundary is listed only where a wave doubles the cell. The softest mode there has 71% of its kinetic energy on Ta and 29% on V. V moves furthest.", "The forces are those of its calculated antiferromagnetic order at 0 K.", "The remaining notes are on the crystal's structure and ground state.", "In its magnetic order, a distortion strains the crystal by up to 0.2%, which is averaged out in the structure that is given."]}, "run_times": {"this_property": ["r²SCAN single point, 81 runs (spin-polarised): from 30 s (8 atoms, 1,920 k-points) to 12 min (32 atoms, 480 k-points) on 16 vCPUs, summing to 3.3 h.", "phonopy, phonon spectrum and thermal properties from given force constants (4 atoms): 2 s on 4 vCPUs (AMD EPYC).", "phonopy, phonon density of states from given force constants (4 atoms): 2 s on 4 vCPUs (AMD EPYC).", "phonopy, phonon dispersion from given force constants (4 atoms): 2 s on 4 vCPUs (AMD EPYC).", "Together these used 53 vCPU-hours."]}}